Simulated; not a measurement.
{"formula": "Rb3InP2", "space_group": "P-1", "property": "orbital make-up of the electronic states", "method": {"name": "r²SCAN+rVV10, with Löwdin's projections of the states", "program": "our DFT code", "known_error": "In our tests on 61 crystals, our DFT code and VASP agreed within 0.05 eV on a centre and 1 point on a share nine times in ten, but another choice of orbitals often changes a share by 10 to 60% of itself, and typically moves a centre by 0.1 eV, or by 0.3 for an early metal's d and 0.7 for a metal's p."}, "notes": ["Our DFT code projects the states on free atoms' orbitals, made orthogonal by Löwdin's method, and our own script averages over energy, so counts and shares are approximate.", "A shell's centre is the mean energy of the middle 80% of its filled states, over all its element's atoms, and its marks are the means around their 10% and 90% points. Its count includes its share of the bonds, so a formally empty shell has one too.", "Energies are from the valence-band top, and states are counted down to −17 eV. A shell may have gaps between its marks, so its centre is a mean and needn't be a level. Weight in a distant band can pull a mark far out, and the centre too.", "The shares of the highest filled and the lowest empty state are means over any states that are degenerate with them. Those within 0.3 eV can differ, since a flatter band nearby can outweigh that state.", "These states are calculated without spin–orbit coupling, which would split In 5p and Rb 4p."], "caution": "Some of these results are doubtful; see the notes after them.", "values": {"filled_shells": {"Rb 4p": {"electrons_per_atom": 6.0, "centre_eV": -12.11, "lower_mark_eV": -12.5, "upper_mark_eV": -11.7}, "In 5s": {"electrons_per_atom": 1.1, "centre_eV": -5.71, "lower_mark_eV": -10.2, "upper_mark_eV": -3.8}, "In 5p": {"electrons_per_atom": 1.9, "centre_eV": null, "lower_mark_eV": null, "upper_mark_eV": -1.1}, "P 3p": {"electrons_per_atom": 4.3, "centre_eV": -1.31, "lower_mark_eV": -3.7, "upper_mark_eV": -0.3}}, "shares_within_0.3_eV_of_the_valence_band_top_percent": {"P 3p": 90, "In 5p": 1, "the rest": 9}, "shares_within_0.3_eV_of_the_conduction_band_bottom_percent": {"P 3p": 16, "In 5s": 2, "In 5p": 1, "the rest": 81}, "shares_of_the_highest_filled_state_percent": {"P 3p": 92, "the rest": 8}, "shares_of_the_lowest_empty_state_percent": {"P 3p": 7, "In 5s": 2, "the rest": 91}}, "structure": {"cell": {"a": 9.358, "b": 12.437, "c": 15.808, "alpha": 97.32, "beta": 106.85, "gamma": 106.39}, "sites": [["Rb", "2i", 0.0209, 0.0976, 0.1964], ["Rb", "2i", 0.0206, 0.2654, 0.82], ["Rb", "2i", 0.0786, 0.3938, 0.0918], ["Rb", "2i", 0.1474, 0.5871, 0.4746], ["Rb", "2i", 0.1628, 0.0782, 0.6541], ["Rb", "2i", 0.2149, 0.5856, 0.756], ["Rb", "2i", 0.3171, 0.8798, 0.4819], ["Rb", "2i", 0.3317, 0.7449, 0.119], ["Rb", "2i", 0.3845, 0.8781, 0.9143], ["Rb", "2i", 0.3971, 0.3964, 0.3562], ["Rb", "2i", 0.4171, 0.0628, 0.2513], ["Rb", "2i", 0.4637, 0.4226, 0.8053], ["In", "2i", 0.0762, 0.2314, 0.4422], ["In", "2i", 0.1746, 0.1083, 0.0113], ["In", "2i", 0.4229, 0.3545, 0.0085], ["In", "2i", 0.4384, 0.2827, 0.5788], ["P", "2i", 0.1234, 0.8994, 0.0384], ["P", "2i", 0.1885, 0.8048, 0.6602], ["P", "2i", 0.2303, 0.3778, 0.5906], ["P", "2i", 0.2765, 0.1284, 0.4316], ["P", "2i", 0.2858, 0.5112, 0.9624], ["P", "2i", 0.2937, 0.6588, 0.3129], ["P", "2i", 0.3139, 0.1547, 0.8907], ["P", "2i", 0.3737, 0.2773, 0.1485]], "relaxed_in": "r²SCAN+rVV10", "starting_structure": "a calculated one from the Materials Project"}, "ground_state": {"method": "r²SCAN+rVV10", "program": "our DFT code", "energy_above_hull_meV_per_atom": 5, "magnetic_order": "none"}, "notes_on_the_results": {"notes": ["Part of In 5p lies far down, among the s bands, which pull its lower mark down to −10.0 eV, and can pull its centre too, which comes out at −4.05 eV, so neither is given as a value.", "The highest energy at which Rb 4p holds most of the states is −11.42 eV, and the next band begins 0.95 eV above that.", "The rest of the states lies in shells that aren't named, such as most elements' outer s, or in no orbital, as between the atoms. At the conduction-band bottom it is so large that the named shells are a poor description. Most metals' empty p shells aren't projected on, so their neighbours' counts and shares take in part of that weight.", "The remaining notes are on the crystal's structure and ground state.", "The crystal lies 5 meV per atom above another structure of this formula, one built by analogy with a form of K₃InP₂, in space group Ibam.", "At its size, the gap in r²SCAN+rVV10 is typically 20 to 40% too narrow, by our tests, and can be under half the real one."]}, "run_times": {"this_property": ["Our DFT code, r²SCAN+rVV10 single point with density of states (48 atoms, 36 k-points, 140-point k-mesh for the density of states): 9.2 min on 16 vCPUs (AMD EPYC)."]}}